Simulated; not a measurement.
{"formula": "Hf5TaC6", "space_group": "C2/m", "property": "dilute substitutional solute", "of": {"solute": "Si"}, "method": {"name": "r²SCAN supercell, relaxed in a fixed cell and corrected for its strain", "program": "dft", "known_error": "In pure non-magnetic metals, plain r²SCAN missed 22 measured heats of solution by 0.13 eV on average and up to 0.5, 32 changes of volume by 0.6 Å³ and up to 3.8, with transition metals' the worst, and 18 bindings with a vacancy by 0.07 eV and up to 0.2, and all three heats at saturation were 0.3 to 0.7 eV too high; no compound was checked."}, "notes": ["One atom of Si took the place of one of C or Hf or Ta in a supercell of 72 atoms that repeats every 9.8 Å, and the atoms were relaxed in the fixed cell. Each of six unlike sites was calculated.", "An element's sites are numbered in the order in which the structure lists them.", "The values leave out spin–orbit coupling."], "structure": {"cell": {"a": 5.642, "b": 9.77, "c": 5.64, "beta": 109.48}, "sites": [["Hf", "2a", 0, 0, 0], ["Hf", "4g", 0, 0.333, 0], ["Hf", "4h", 0, 0.1665, 0.5], ["Ta", "2d", 0, 0.5, 0.5], ["C", "4i", 0.2545, 0, 0.7464], ["C", "8j", 0.2459, 0.3361, 0.7461]], "relaxed_in": "r²SCAN", "starting_structure": "a calculated one from the Alexandria database"}, "values": {"replaces": "C", "site": ["C", "8j", 0.2459, 0.3361, 0.7461], "heat_of_solution_from_its_element_eV": 2.16, "chemical_potential_of_the_replaced_atom_for_that_heat_from_its_element_eV": -1.38, "heat_of_solution_at_saturation_eV": 3.1, "change_of_volume_Å3_per_solute_atom": 11.5}, "ground_state": {"method": "r²SCAN", "program": "dft", "energy_above_hull_meV_per_atom": 0, "magnetic_order": "none"}, "notes_on_the_results": {"notes": ["Its heat of solution on C2 is 2.16 eV, counted from Si (space group Fd-3m). That is for the growth of the host that favours the solute most, with a chemical potential, counted from the element at 0 K, of −1.38 eV for C, in equilibrium with solid HfC from the Materials Project and solid Ta₂C from the Materials Project. The heat would be 2.19 eV on C1, 3.37 eV on Hf3, 3.38 eV on Hf2, 3.39 eV on Ta and 3.47 eV on Hf1, in the growth that favours each. So those differences needn't be site preferences. The Si prefers the site of C2 to that of Ta by 2.61 eV where the host is grown poorest in C, the site of Hf3 to that of C2 by 0.17 eV where it is poorest in Hf, and the site of Ta to that of Hf3 by 0.02 eV where it is poorest in Ta. At saturation the heat on C2 is 3.10 eV, with chemical potentials, counted from the elements at 0 K, of −0.09 eV for Si and −0.53 eV for C, in equilibrium with solid HfC from the Materials Project, solid TaSi₂ from the Materials Project and solid Hf₂Ta₃Si₄ from Alexandria. That heat depends on how stable solid Hf₂Ta₃Si₄ really is, for which only a predicted structure was used. The higher the heat at saturation, the less dissolves.", "With the Si on C2, relaxing moves the nearest atoms: 1 Ta by 0.15 Å outwards; 5 Hf by 0.14 Å outwards. The Si stays on the site, and as nearest neighbours has 1 Ta at 2.42 Å and 5 Hf at 2.45 Å. By the cell's stress and the host's bulk modulus, each atom of Si would swell the crystal by 11.5 Å³, or 94% of a mean atom's volume. For the fixed cell's strain, 0.08 eV has been taken off its energy there. For a large misfit, larger cells changed the heats by up to 0.2 eV in our three tests, and may change them by more. This state has no moments, and no run started with one on the solute.", "On C1 the Si would change the volume by +11.4 Å³, and has 1 Ta at 2.42 Å and 5 Hf at 2.45 Å. On Hf3 it would change the volume by −5.6 Å³, and has 6 C at 2.05 to 2.43 Å. On Hf2 it would change the volume by −3.9 Å³, and has 6 C at 1.96 to 2.71 Å. On Ta it would change the volume by −3.1 Å³, and has 6 C at 2.22 Å.", "No site between the atoms was calculated. Each cell was relaxed again after the Si had been pushed 0.3 Å off its place, so that no symmetry could hold it. That lowered the cell's energy by 0.06 eV for the lone Si on Hf1, and the results above are for that form. A lower form may still have been missed. Zero-point motion and the entropy of vibrations are left out."]}, "run_times": {"this_property": ["Choice of a supercell: 3 s on 16 vCPUs (AMD EPYC).", "r²SCAN single point (12 atoms, 1,080 k-points): 3.1 min on 4 vCPUs (AMD EPYC 7R43).", "r²SCAN single point, 2 runs (12 atoms, 1,080 k-points): 47 to 68 s each on 4 vCPUs (Intel Xeon 6975P-C).", "r²SCAN single point, 14 runs (72 atoms): from 67 s (3×3×3 k-mesh, spin-polarised) to 12 min (180 k-points) on 16 vCPUs, summing to 50 min.", "r²SCAN relaxation in a fixed cell, 19 runs (72 atoms, 3×3×3 k-mesh): from 35 s (4 steps) to 7.4 min (6 steps) on 16 vCPUs, summing to 36 min.", "Together these used 23 vCPU-hours.", "Its runs, timed or not, include those on the perfect crystal, but not any shared ones behind its elements' energies and its competing phases."]}}